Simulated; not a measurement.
{"formula": "CdZnTe2", "space_group": "I-42d", "property": "surface energy and band edges", "of": {"face": "(1 0 1)", "termination": "half a plane of Te, with Zn at 0.71 Å beneath it as cut"}, "method": {"name": "r²SCAN+rVV10 on a slab, with HSE06 for the band edges that are marked so", "program": "our DFT code", "known_error": "In our tests on ten faces, ionisation energies were on average 0.4 eV off in HSE06 and 0.8 in r²SCAN, and up to 1.1 and 1.7 too low (MgO), and seven faces' affinities 0.3 and 0.4 eV off on average, and up to 0.9 and 1.2; the surface energy is untested."}, "notes": ["The band edges are the crystal's own, and leave out the face's states in the gap.", "The cut leaves half of one plane on each side, and a face that ends in a whole plane can have very different values.", "The cut breaks 6.8 Zn–Te (2.64 Å) and 2.3 Cd–Te (2.82 Å) bonds per nm², for the two new faces together.", "The slab is bare and stoichiometric. A learned potential (PET-OMat) chose its cut and starting positions, from which r²SCAN+rVV10 relaxed it, with its middle held. A reconstruction may have been missed.", "The remaining notes are on the crystal's structure and ground state.", "Only estimates put some other structures of this formula higher, so one may still be lower. They rest partly on a stored DFT result in VASP's r²SCAN+rVV10, shifted by a fit to the scale of our DFT code's r²SCAN+rVV10, and partly on a structure that a learned potential relaxed, and DFT didn't.", "The gap in r²SCAN+rVV10 is typically 20 to 30% too narrow, by our tests.", "With spin–orbit coupling a gap in r²SCAN+rVV10 is usually too narrow, so it needn't be nearer the real one than the gap without."], "caution": "Some of these results are doubtful; see the notes after them.", "structure": {"cell": {"a": 6.321, "c": 12.476}, "sites": [["Cd", "4a", 0, 0, 0], ["Zn", "4b", 0, 0, 0.5], ["Te", "8d", 0.2745, 0.25, 0.125]], "relaxed_in": "r²SCAN+rVV10", "starting_structure": "a calculated one from the Materials Project", "slab": {"atoms": 64, "thickness_A": 22.6, "surface_cell": {"a": 6.32, "b": 13.99, "gamma": 90.0}}}, "values": {"surface_energy_J_per_m2": 0.62, "ionisation_energy_eV": 5.87, "electron_affinity_eV": 4.42, "ionisation_energy_hse06_eV": 6.14, "electron_affinity_hse06_eV": 4.26, "gap_at_face_eV": 0.89, "filled_surface_states_above_valence_top_eV": 0.56, "tensile_surface_stress_averaged_over_directions_N_per_m": 0.2, "outer_atoms_move_out_from_slab_middle_A": {"Te": 0.19}}, "ground_state": {"method": "r²SCAN+rVV10", "program": "our DFT code", "energy_above_hull_meV_per_atom": 4, "magnetic_order": "none"}, "notes_on_the_results": {"notes": ["Relaxing moves Zn atoms by up to 1.3 Å, so the values are of a face that has rearranged, and may no longer end as it was cut.", "The values leave out spin–orbit coupling, which takes the crystal's gap from 1.45 to 1.19 eV, and can move both band edges."]}, "run_times": {"this_property": ["The learned potential PET-OMat, first guess at the structure, which DFT may not use (8 atoms): 13 s on 4 vCPUs (Intel Xeon).", "The learned potential PET-OMat, screening and relaxations of candidate slabs, 3 runs (at most 128 atoms): from 84 s (1 face) to 3.1 min (13 faces) on 16 vCPUs, summing to 6.2 min.", "Our DFT code, r²SCAN+rVV10 relaxation in a fixed cell, 5 runs (cell with vacuum): from 33 s (24 atoms, 9 k-points, 4 steps) to 2.1 min (64 atoms, 6 k-points, 5 steps) on 16 vCPUs (AMD EPYC), summing to 6.8 min.", "Our DFT code, r²SCAN+rVV10 relaxation in a fixed cell (40 atoms, 3 k-points, cell with vacuum, 4 steps): 1.8 min on 4 vCPUs (Intel Xeon 6975P-C).", "Our DFT code, r²SCAN+rVV10 single point, 8 runs: from 14 s (8 atoms, 88 k-points) to 3.1 min (40 atoms, 8 k-points, cell with vacuum) on 4 vCPUs, summing to 11 min.", "Our DFT code, r²SCAN+rVV10 single point, 4 runs (cell with vacuum): from 19 s (48 atoms, 2 k-points) to 82 s (64 atoms, 8 k-points) on 16 vCPUs (AMD EPYC), summing to 3.5 min.", "Our DFT code, r²SCAN+rVV10 single point with band energies (40 atoms, 9 k-points, bands at 20 k-points, cell with vacuum): 5 s on one H100 GPU.", "Our DFT code, r²SCAN+rVV10 single point with band energies, 2 runs (8 atoms, bands at 1 k-point): 7 s (32 k-points) and 12 s (75 k-points) on 4 vCPUs.", "Our DFT code, r²SCAN+rVV10 single point with band energies, 2 runs (64 atoms, 8 k-points, bands at 14 k-points, cell with vacuum): 3.1 to 4.9 min each on 16 vCPUs (AMD EPYC).", "Our DFT code, HSE06 single point (8 atoms, 75 k-points): 20 s on 16 vCPUs (Intel Xeon).", "Our DFT code, HSE06 single point (24 atoms, 4 k-points, cell with vacuum): 9.6 min on 16 vCPUs (AMD EPYC).", "Our DFT code, HSE06 single point, 2 runs (2 k-points, cell with vacuum): 10 min (40 atoms) and 31 min (48 atoms) on 32 vCPUs (AMD EPYC).", "Together these used 32 vCPU-hours and 5 s of an H100.", "These runs were for 3 cuts of its faces together."]}}